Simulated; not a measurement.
{"formula": "TiP2O7", "space_group": "P2_1/c", "property": "electric field gradients and quadrupole couplings", "method": {"name": "r²SCAN", "program": "dft", "known_error": "In our tests on 74 crystals, 83 quadrupole couplings of various elements lay typically 10% from the measured ones, and within 25% four times in five, though small ones can be far off."}, "notes": ["The gradients are for atoms at rest. Vzz is the tensor's principal value of largest size. A coupling is the size of eQVzz/h, for the isotope's tabulated quadrupole moment Q (Stone, IAEA, INDC(NDS)-0833, 2021). A site's number counts its element's sites in the structure's order.", "The remaining notes are on the crystal's structure and ground state.", "In a wide-gap oxide of Ti, V, Nb, Ta, Mo or W, the gap in r²SCAN is typically 0 to 15% below the measured edge of absorption, by our tests."], "values": {"sites": {"Ti": {"Vzz_1e21_V_per_m2": 1.11, "asymmetry": 0.23, "Vzz_axis": "at 60° to its shortest bond (to O)", "isotope": "49Ti", "quadrupole_coupling_size_MHz": 6.62, "highest_NQR_line_MHz": 1.41}, "P1": {"Vzz_1e21_V_per_m2": 4.17, "asymmetry": 0.07}, "P2": {"Vzz_1e21_V_per_m2": 4.1, "asymmetry": 0.17}, "O1": {"Vzz_1e21_V_per_m2": 9.41, "asymmetry": 0.21, "isotope": "17O", "quadrupole_coupling_size_MHz": 5.83, "highest_NQR_line_MHz": 1.73}, "O2": {"Vzz_1e21_V_per_m2": 9.71, "asymmetry": 0.07, "isotope": "17O", "quadrupole_coupling_size_MHz": 6.01, "highest_NQR_line_MHz": 1.8}, "O3": {"Vzz_1e21_V_per_m2": 10.0, "asymmetry": 0.04, "isotope": "17O", "quadrupole_coupling_size_MHz": 6.2, "highest_NQR_line_MHz": 1.86}, "O4": {"Vzz_1e21_V_per_m2": 9.6, "asymmetry": 0.07, "isotope": "17O", "quadrupole_coupling_size_MHz": 5.94, "highest_NQR_line_MHz": 1.78}, "O5": {"Vzz_1e21_V_per_m2": 9.23, "asymmetry": 0.22, "isotope": "17O", "quadrupole_coupling_size_MHz": 5.71, "highest_NQR_line_MHz": 1.7}, "O6": {"Vzz_1e21_V_per_m2": 13.6, "asymmetry": 0.41, "isotope": "17O", "quadrupole_coupling_size_MHz": 8.42, "highest_NQR_line_MHz": 2.45}, "O7": {"Vzz_1e21_V_per_m2": 10.0, "asymmetry": 0.02, "isotope": "17O", "quadrupole_coupling_size_MHz": 6.21, "highest_NQR_line_MHz": 1.86}}}, "structure": {"cell": {"a": 8.732, "b": 5.174, "c": 13.215, "beta": 116.49}, "sites": [["Ti", "4e", 0.2282, 0.248, 0.465], ["P", "4e", 0.1851, 0.7367, 0.6155], ["P", "4e", 0.3394, 0.7401, 0.8618], ["O", "4e", 0.017, 0.7337, 0.1223], ["O", "4e", 0.2054, 0.032, 0.0779], ["O", "4e", 0.2162, 0.5558, 0.0467], ["O", "4e", 0.2367, 0.5437, 0.3799], ["O", "4e", 0.261, 0.0232, 0.3589], ["O", "4e", 0.3337, 0.7206, 0.2406], ["O", "4e", 0.4739, 0.2431, 0.0556]], "relaxed_in": "r²SCAN", "starting_structure": "a calculated one from the Materials Project"}, "ground_state": {"method": "r²SCAN", "program": "dft", "energy_above_hull_meV_per_atom": 0, "magnetic_order": "none"}, "run_times": {"this_property": ["r²SCAN single point with electric field gradients (40 atoms, 72 k-points): 21 s on 16 vCPUs (AMD EPYC)."]}}